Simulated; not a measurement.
{"formula": "Ba(N3)2", "space_group": "P2_1/m", "property": "relaxed structure and ground state", "method": {"name": "PBE+D3", "program": "dft", "in_general": "The crystal is relaxed with density functional theory in a plane-wave PAW code, using PBE+D3, with spin. That is PBE, a GGA functional, with the D3(BJ) correction for dispersion forces. DFT starts from a learned potential's guess (PET-MAD or PET-OMat) where that lies near the starting structure, and from the starting structure too where the guess goes far. A few collinear magnetic orders are tried wherever a moment survives, and the relaxation keeps the starting symmetry unless such an order lowers it. All this is at 0 K, for perfectly ordered crystals, without zero-point energy, spin–orbit coupling or a Hubbard U."}, "structure": {"cell": {"a": 5.473, "b": 4.367, "c": 9.699, "beta": 99.37}, "sites": [["Ba", "2e", 0.1717, 0.25, 0.2177], ["N", "2e", 0.1386, 0.25, 0.9042], ["N", "2e", 0.3504, 0.25, 0.8912], ["N", "2e", 0.5607, 0.25, 0.8805], ["N", "2e", 0.7103, 0.25, 0.3364], ["N", "2e", 0.7433, 0.25, 0.4598], ["N", "2e", 0.7758, 0.25, 0.5835]], "relaxed_in": "PBE+D3", "starting_structure": "a measured one from the Crystallography Open Database", "before_relaxation": {"space_group": "P2_1/m", "cell": {"a": 5.448, "b": 4.399, "c": 9.613, "beta": 99.64}, "sites": [["Ba", "2e", 0.1712, 0.25, 0.2179], ["N", "2e", 0.1389, 0.25, 0.9044], ["N", "2e", 0.3509, 0.25, 0.8921], ["N", "2e", 0.562, 0.25, 0.8822], ["N", "2e", 0.7114, 0.25, 0.3358], ["N", "2e", 0.7412, 0.25, 0.4589], ["N", "2e", 0.7743, 0.25, 0.5831]]}}, "values": {"volume_Å3_per_atom": 16.34, "density_g_per_cm3": 3.21, "formation_energy_eV_per_atom": -0.245, "band_gap_eV": 3.83, "least_direct_gap_eV": 3.83, "magnetic_order": "none"}, "measured": ["Measured at an unlisted temperature: a = 5.448 Å, b = 4.399 Å, c = 9.613 Å and β = 99.64° (Reckeweg and Simon, Zeitschrift für Naturforschung B 58, 1097, 2003; COD 7222769). The relaxed volume is 0.7% larger. In the measured cell, the relaxed fractional coordinates put every atom within 0.02 Å of its measured place."], "notes_on_the_results": {"notes": ["Relaxed Ba(N₃)₂: space group P2_1/m, 14 atoms in the primitive cell, 16.34 Å³ per atom, 3.21 g/cm³", "Neighbours: Ba has 9 N at 2.88 to 3.02 Å [1 more N at 3.46 Å]. N1 has 1 N at 1.19 Å and 3 Ba (2 at 2.90 and 1 at 3.02 Å). N2 and N5 have 2 N at 1.17 to 1.19 Å (179 to 180° apart). N3, N4 and N6 have 1 N at 1.17 to 1.18 Å and 2 Ba at 2.88 to 2.98 Å.", "Formation energy: −0.245 eV per atom, from bcc Ba (space group Im-3m) and N₂ molecules.", "Magnetism: no moments survive from a start with parallel spins.", "Band gap (PBE+D3): 3.83 eV, direct, at Γ."]}, "run_times": {"this_calculation": ["PBE+D3 single point, 2 runs (14 atoms): 5 s (180 k-points) and 16 s (48 k-points, spin-polarised) on 4 vCPUs.", "PBE+D3 relaxation (14 atoms, 48 k-points, 7 steps): 30 s on 4 vCPUs (Intel Xeon).", "PBE+D3 single point with band energies (14 atoms, 48 k-points, bands at 112 k-points): 3 s on 16 vCPUs (AMD EPYC).", "PBE+D3 single point with band energies (14 atoms, 48 k-points, bands at 5 k-points): 4 s on 4 vCPUs (Intel Xeon).", "s-dftd3, D3 dispersion energies at several volumes (14 atoms): 1 s on 4 vCPUs (AMD EPYC).", "Together these used 4.5 vCPU-minutes."]}}